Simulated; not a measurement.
{"formula": "RbHfF5", "space_group": "Cmce", "property": "point defect", "of": {"defect": "interstitial Rb"}, "method": {"name": "r²SCAN supercell at one k-point, searched from several starting structures in PBEsol, corrected for its size, and set against HSE06's band edges", "program": "VASP 6.6.1, with our DFT code for the band edges and the permittivity, and pydefect 0.10.1 for the correction"}, "notes": ["Charges from +1 to −1 were calculated, in a supercell of 84 atoms whose images lie 11.1 Å apart. There, at one mean-value k-point, away from Γ, VASP relaxed six defect structures with PBEsol, and then, with r²SCAN, the best at each charge that the defect held. A relaxation stops, often at its first step in the second functional, once it is predicted to gain under 4 meV more in the first or 8 meV in the second, and that gain is counted. One that runs out of steps may have up to 50 meV left. The size correction (after Kumagai and Oba) uses a static permittivity of 6.3 to 9.2 by axis.", "Only its likeliest places were calculated, so a lower one may have been missed. Only the nearest neighbours are listed, so longer bonds may be left out. HSE06 often makes so wide a gap too narrow, by a few tenths of an eV or, in the widest, by over 2 eV, so levels may lie further from one edge or both than is given, and one just inside the true gap may be missed. The edges' error also passes into the formation energies of charged states, and of those with a shallow or localised carrier.", "The remaining notes are on the crystal's structure and ground state.", "The gap of a halide in r²SCAN is typically 25 to 35% too narrow, by our tests."], "caution": "Some of these results are doubtful; see the notes after them.", "values": {"host_band_gap_eV": 9.11, "stable_charges": [1, 0], "further_charges_may_be_stable": true, "transition_levels": [{"charges": "+1/0", "above_valence_band_eV": 7.39, "below_conduction_band_eV": 1.72, "kind": "electron localised at the defect"}], "formation_energy_with_fermi_level_at_valence_band_top_eV": {"+1": -4.67, "0": 2.73}, "formation_energy_with_fermi_level_in_mid_gap_eV": -0.11, "growth_for_these_energies": {"favours_the_defect": "most", "chemical_potentials_from_elements_at_0_K_eV": {"Rb": -1.12}, "in_equilibrium_with": ["elemental Hf", "solid Rb₂HfF₆ from the Materials Project"]}, "opposite_growth": {"chemical_potentials_from_elements_at_0_K_eV": {"Rb": -5.54}, "in_equilibrium_with": ["F₂ gas at 1000 K and 1 bar", "solid HfF₄ (structure by analogy)"], "adds_to_formation_energy_eV": 4.43}, "unpaired_electrons": {"+1": 0, "0": 1}, "capture_of_a_carrier": {"charge_before": 0, "captures": "hole", "zero_phonon_line_eV": 7.39, "relaxation_energy_eV": 1.58, "mean_phonon_energy_meV": 54, "huang_rhys_factor": null, "classical_barrier_to_nonradiative_capture_eV": 5.35, "emission_peak_if_radiative_eV": 5.81, "emission_width_at_300_K_eV": 0.78}}, "structure": {"cell": {"a": 13.326, "b": 7.921, "c": 7.917}, "sites": [["Rb", "8d", 0.2033, 0, 0], ["Hf", "8f", 0, 0.1621, 0.3385], ["F", "8d", 0.4121, 0, 0], ["F", "8f", 0, 0.063, 0.7907], ["F", "8f", 0, 0.2096, 0.0643], ["F", "16g", 0.1443, 0.2142, 0.2895]], "relaxed_in": "r²SCAN", "starting_structure": "a measured one from the Crystallography Open Database"}, "ground_state": {"method": "r²SCAN", "program": "our DFT code", "energy_above_hull_meV_per_atom": 0, "magnetic_order": "none"}, "notes_on_the_results": {"notes": ["Aligned by the mean electrostatic potential, HSE06's valence-band top lies 1.06 eV below r²SCAN's, and its conduction-band bottom 0.60 eV above r²SCAN's, whose gap is 7.46 eV with the supercell's settings. These values leave out spin–orbit coupling, which narrows the ground state's gap by 0.03 eV. Unless it is said below, a deep level stays put while those edges move, so its depth changes by that edge's shift.", "At the level (+1/0) the electron is localised on a single Hf (one with 8 F neighbours). Its energy is taken from the orbital that it fills, in the distorted cell with that orbital empty, since r²SCAN would spread it out, and moves with the conduction-band bottom from r²SCAN to HSE06. It isn't known whether the defect can turn negative, since no starting structure put a second electron into the first one's distortion.", "At a charge of +1, it has 7 F at 2.58 to 3.06 Å and 1 Rb at 3.10 Å, and one Rb atom has moved 1.4 Å away from it. At a charge of 0 the defect has the localised electron. 83% of its orbital is on one Hf. The Hf's 8 bonds to F, of 1.98 to 2.22 Å, lengthen by between 0.02 and 0.18 Å.", "From its element at 0 K, whatever else that would form, it costs 1.12 eV less.", "At a charge of 0 the defect can capture a hole from the valence-band top, which frees 7.39 eV. The atoms then move, by 6.6 amu^½ Å in mass-weighted distance, and give 1.58 eV to phonons, so the emission peaks at 5.81 eV. Of that relaxation, 0.50 eV is the correction for the cell's size, mostly for the ions' polarisation beyond it. The motion and its forces are only those within the cell. By the forces that set off that motion, the phonons' mean energy is 54 meV, and so the Huang–Rhys factor is 29. That makes the band 0.69 eV wide at half its height in the cold, and 0.78 eV at 300 K. The two states' parabolas cross 5.3 eV up, which is the classical barrier to capture without light. Any error in HSE06's gap passes into these energies. Stiff modes rule the phonons' mean energy, and far softer ones the atoms' motion, so that Huang–Rhys factor can't be trusted. The hole is taken from its band's edge, though by this method it first traps itself in this crystal, by 2.23 eV, which would lower the zero-phonon line by as much. In our tests in GaN, this method's emission peaks were 0.15 to 0.9 eV too low.", "By this method an electron also traps itself in the perfect crystal, by 1.10 eV, so no more than the rest of its depth binds it to the defect.", "F₂ is taken as no richer than at 1000 K and 1 bar, and all else is at 0 K. With the Fermi level less than 4.67 eV above the valence-band top its energy is below zero, so it would form until it had pushed the Fermi level back.", "The remaining notes are on the crystal's structure and ground state.", "The crystal's relaxation began in space group P2_1/c with 28 atoms in the primitive cell, and ended within 0.03 Å of the higher symmetry of space group Cmce."], "on_the_method": {"known_error": "This sort of defect wasn't checked systematically, but donors' levels deeper than 0.1 eV were 0.4 eV from measured ones on average, and anion vacancies' 0.6 eV; formation energies were 0.5 eV off for Schottky and Frenkel pairs, nearly all in halides, and a like calculation of neutral oxygen vacancies was 0.8 eV off."}}, "run_times": {"this_property": ["Our DFT code, r²SCAN single point (28 atoms, 3×3×3 k-mesh): 22 s on 4 vCPUs (Intel Xeon).", "Our DFT code, r²SCAN single point (28 atoms, 90 k-points): 8 s on 16 vCPUs (AMD EPYC).", "Our DFT code, HSE06 single point with band energies (28 atoms, 20 k-points, bands at 3 k-points): 3.7 min on 16 vCPUs (AMD EPYC).", "Our DFT code, r²SCAN single point with band energies (28 atoms, 48 k-points, bands at 4 k-points): 14 s on 16 vCPUs (Intel Xeon).", "Our DFT code, r²SCAN DFPT Γ-point phonons, permittivity and Born charges with their ground state (28 atoms, 3×3×3 k-mesh, further k-points of its own for the field's response): 77 s on 16 vCPUs (AMD EPYC).", "pydefect, finite-size charge corrections, 14 runs: 2 to 4 s each on 4 vCPUs, summing to 37 s.", "Its runs, timed or not, include those on the perfect crystal, and any on an element, but not those behind its hull of competing phases."]}}